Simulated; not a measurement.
{"formula": "NaIr2Ga2", "space_group": "P4/mbm", "property": "Bader charges", "method": {"name": "r²SCAN, with Bader's analysis of the density", "program": "our DFT code", "known_error": "In our tests on over 100 crystals, our DFT code's and VASP's mean charges of an element differed by 0.01 e in the median, and by about 0.3 e at most, in perchlorates, where our DFT code's match a calculation with all the electrons."}, "notes": ["A Bader charge is not an oxidation state: in a salt it's usually smaller, and in an alloy it also counts how the atoms share the space.", "Our own script averages the atoms' charges, and gives any maximum of the density on a bond between two like atoms of a non-metal or metalloid to those atoms.", "Electrons between the atoms, as in an electride, count as an atom's unless the density has a maximum there.", "The values leave out spin–orbit coupling."], "structure": {"cell": {"a": 7.367, "c": 2.847}, "sites": [["Na", "2a", 0, 0, 0], ["Ir", "4h", 0.1502, 0.6502, 0.5], ["Ga", "4g", 0.3555, 0.8555, 0]], "relaxed_in": "r²SCAN", "starting_structure": "a calculated one from the Open Quantum Materials Database"}, "values": {"mean_charges_e": {"Na": 0.8, "Ir": -1.02, "Ga": 0.62}, "mean_basin_volumes_Å3": {"Na": 8.0, "Ir": 22.5, "Ga": 12.1}}, "ground_state": {"method": "r²SCAN", "program": "our DFT code", "energy_above_hull_meV_per_atom": 0, "magnetic_order": "none"}, "run_times": {"this_property": ["Our DFT code, r²SCAN single point with Bader charges (10 atoms, 550 k-points): 29 s on 4 vCPUs (Intel Xeon)."]}}